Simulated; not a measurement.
{"formula": "Cr2C", "space_group": "P-31m", "property": "altermagnetism and spin splitting", "method": {"name": "r²SCAN", "program": "dft", "known_error": "Its classing of a given order agreed with a second analysis for all 137 antiferromagnets in our tests, so it is as sure as the calculated order and structure."}, "notes": ["The remaining notes are on the crystal's structure and ground state.", "r²SCAN puts the magnetic metals Cr, Fe and Co too low in energy beside many of their compounds, so one that has been made can seem unstable, most of all where that element is among its competing phases.", "r²SCAN can give a metal moments that are too large, or that the real one lacks, and can choose the wrong order."], "caution": "The crystal's structure or ground state is in some doubt; see the notes after the results.", "structure": {"cell": {"a": 4.916, "c": 4.487}, "sites": [["Cr", "6k", 0.3491, 0, 0.2347], ["C", "1a", 0, 0, 0], ["C", "2d", "1/3", "2/3", 0.5]], "relaxed_in": "r²SCAN", "starting_structure": "a calculated one from the Alexandria database"}, "values": {"is_altermagnet": false, "largest_spin_moment_within_a_sphere_μB": 1.79}, "ground_state": {"method": "r²SCAN", "program": "dft", "energy_above_hull_meV_per_atom": 21, "magnetic_order": "antiferromagnetic"}, "notes_on_the_results": {"notes": ["In the calculated order, spins are opposed in all of the Cr–Cr pairs at 2.58 Å and in 1/3 at 2.72 Å. The real crystal's pattern can be another.", "It isn't an altermagnet, since an inversion takes one spin's atoms to the other's, which makes the two spins' bands the same at every k-point. None of the orders that were searched is one.", "The remaining notes are on the crystal's structure and ground state.", "Another structure of this formula, one built by analogy with a form of V₂C, in space group Pbcn, lies 16 meV per atom below the crystal.", "A non-collinear magnetic order, of which none was calculated, is likely to be lower.", "In its magnetic order, a distortion strains the crystal by up to 1.2% and shifts atoms by up to 0.02 Å, which is averaged out in the structure that is given."]}}